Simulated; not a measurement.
{"formula": "BaAg2GeTe3S", "space_group": "P1", "property": "effective masses", "method": {"name": "r²SCAN+rVV10 without spin–orbit coupling or phonons, as the bare bands' conductivity masses, averaged over each edge's carriers at 300 K", "program": "The DFT code and BoltzTraP2 26.3.1"}, "notes": ["A carrier's mass is the harmonic mean over directions.", "The distance to the next band is the least at one k-point, among the states within 0.1 eV of the edge.", "Spin–orbit coupling on its heavy atoms can change the masses markedly.", "Coordinates of k are in the reciprocal axes of the conventional cell.", "The remaining notes are on the crystal's structure and ground state.", "r²SCAN+rVV10 puts Cu's and Ag's filled d levels too high, so such a compound's gap is typically 0.6 to 1.1 eV too narrow, and can close."], "caution": "Some of these results are doubtful; see the notes after them.", "structure": {"cell": {"a": 6.524, "b": 7.013, "c": 6.829, "alpha": 114.2, "beta": 114.47, "gamma": 98.97}, "sites": [["Ag", "1a", 0, 0, 0], ["Ag", "1a", 0.2542, 0.241, 0.8432], ["Ba", "1a", 0.2477, 0.6668, 0.5414], ["Ge", "1a", 0.6744, 0.2162, 0.5119], ["Te", "1a", 0.6694, 0.2011, 0.1248], ["Te", "1a", 0.7518, 0.8579, 0.4951], ["Te", "1a", 1.0478, 0.5688, 0.9251], ["S", "1a", 0.3159, 0.2054, 0.4721]], "relaxed_in": "r²SCAN+rVV10", "starting_structure": "a calculated one from the Open Quantum Materials Database"}, "values": {"electron_mass_mₑ": 0.46, "electron_masses_by_direction_mₑ": {"at 24° from [111]": 0.34, "at 20° from [101]": 0.49, "along [1−1−1]": 0.65}, "electron_density_of_states_mass_mₑ": 0.5, "effective_density_of_conduction_states_at_300_K_per_cm3": 8.9e+18, "conduction_bottom_at": "zone-boundary point k = (0.5, 0.5, −0.5)", "distance_to_the_next_conduction_band_eV": 2.05, "hole_mass_mₑ": 0.55, "hole_masses_by_direction_mₑ": {"at 9° from the normal to the ac plane": 0.33, "at 16° from c": 0.6, "at 12° from a": 1.3}, "hole_density_of_states_mass_mₑ": 0.77, "effective_density_of_valence_states_at_300_K_per_cm3": 1.7e+19, "valence_top_at": "zone-boundary point k = (0.5, 0.5, −0.5)", "distance_to_the_next_valence_band_eV": 0.91}, "ground_state": {"method": "r²SCAN+rVV10", "program": "dft", "energy_above_hull_meV_per_atom": 49, "magnetic_order": "none"}, "notes_on_the_results": {"notes": ["The gap of these bands, 0.23 eV, is well under HSE06's with spin–orbit coupling, 0.65, so their edges may be other states than the real ones, or have other shapes.", "The remaining notes are on the crystal's structure and ground state.", "The crystal's relaxation moved far from the starting structure."], "on_the_method": {"known_error": "These bands' gap is far from HSE06's, which our tests don't cover, and a light band's mass can then be off by a factor of two or more."}}, "run_times": {"this_property": ["r²SCAN+rVV10 single point with band energies, 5 runs (8 atoms, 100 k-points): from 15 s (bands at 320 k-points) to 20 s (bands at 273 k-points) on 16 vCPUs (AMD EPYC), summing to 90 s.", "r²SCAN+rVV10 single point with band energies (8 atoms, 100 k-points, bands at 1 k-point): 25 s on 4 vCPUs (AMD EPYC).", "BoltzTraP2, band interpolation and Boltzmann transport (8 atoms, 2 bands, 638 irreducible k-points): 8 s on 4 vCPUs (AMD EPYC).", "Together these used 26 vCPU-minutes."]}}